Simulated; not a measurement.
{"formula": "TlCuOsCl6", "space_group": "C2", "property": "electric field gradients and quadrupole couplings", "method": {"name": "r²SCAN+rVV10", "program": "dft", "known_error": "These runs use the DFT code's usual PAW data, as the ground state did."}, "notes": ["The gradients are for atoms at rest. Vzz is the tensor's principal value of largest size. A coupling is the size of eQVzz/h, for the isotope's tabulated quadrupole moment Q (Stone, IAEA, INDC(NDS)-0833, 2021). A site's number counts its element's sites in the structure's order.", "Spin–orbit coupling is left out, which can move the gradients at and beside Tl and Os. In our tests it moved some heavy elements' by next to nothing, and Bi's in Bi₂Se₃ by over half.", "We haven't compared a gradient at Tl and Os with measurement, so the known error doesn't cover it.", "The gradients are those of the magnetic state, whose order, uneven filling of the orbitals or slight distortion can give a site a gradient or an asymmetry that the structure's symmetry forbids. Where it makes a site's atoms differ, the largest is given. An NQR line leaves out the hyperfine field of that order, which would split it.", "The gradient at Os depends on how its open d shell is filled, which spin–orbit coupling, left out here, can change. In our tests on four salts of Fe with nearly degenerate d orbitals, the splittings were mostly 1.6 to 3 times too large.", "The remaining notes are on the crystal's structure and ground state.", "r²SCAN binds monovalent Cu in halides too weakly against divalent Cu and the metal, by 0.3 to 0.5 eV for each Cu atom in our tests against measurement. So it makes the real CuCl, CuBr and CuI unstable, and halides with less Cu too stable.", "Without a U, the gap in r²SCAN+rVV10 of a compound with moments on an open d shell can be several times too narrow.", "With spin–orbit coupling a gap in r²SCAN+rVV10 is usually too narrow, so it needn't be nearer the real one than the gap without.", "The magnetic orders were compared without spin–orbit coupling, which is strong on Os, and can change which is lowest.", "r²SCAN+rVV10 can choose the wrong magnetic order, or give one to a crystal that really has none."], "caution": "Some of these results are doubtful; see the notes after them.", "structure": {"cell": {"a": 6.453, "b": 10.503, "c": 6.941, "beta": 92.59}, "sites": [["Tl", "2a", 0, 0, 0], ["Cu", "2b", 0, 0.6884, 0.5], ["Os", "2b", 0, 0.3484, 0.5], ["Cl", "4c", 0.1335, 0.5182, 0.6957], ["Cl", "4c", 0.159, 0.203, 0.7099], ["Cl", "4c", 0.1961, 0.841, 0.6729]], "relaxed_in": "r²SCAN+rVV10", "starting_structure": "a calculated one from the Alexandria database"}, "values": {"sites": {"Tl": {"Vzz_1e21_V_per_m2": -8.22, "asymmetry": 0.14}, "Cu": {"Vzz_1e21_V_per_m2": -8.7, "asymmetry": 0.04, "isotope": "63Cu", "quadrupole_coupling_size_MHz": 46.3, "highest_NQR_line_MHz": 23.2}, "Os": {"Vzz_1e21_V_per_m2": -28.1, "asymmetry": 0.01, "Vzz_axis": "towards a neighbouring Cl", "isotope": "189Os", "quadrupole_coupling_size_MHz": 584, "highest_NQR_line_MHz": 292}, "Cl1": {"Vzz_1e21_V_per_m2": -14.7, "asymmetry": 0.85, "isotope": "35Cl", "quadrupole_coupling_size_MHz": 29.1, "highest_NQR_line_MHz": 16.2}, "Cl2": {"Vzz_1e21_V_per_m2": 15.8, "asymmetry": 0.07, "isotope": "35Cl", "quadrupole_coupling_size_MHz": 31.2, "highest_NQR_line_MHz": 15.6}, "Cl3": {"Vzz_1e21_V_per_m2": -15.5, "asymmetry": 0.75, "isotope": "35Cl", "quadrupole_coupling_size_MHz": 30.6, "highest_NQR_line_MHz": 16.7}}}, "ground_state": {"method": "r²SCAN+rVV10", "program": "dft", "energy_above_hull_meV_per_atom": 85, "magnetic_order": "ferromagnetic"}, "notes_on_the_results": {"notes": ["By Löwdin's projections in the DFT code, Os's d orbitals hold 6.55 electrons, and dxy + dx²−y² − (dxz + dyz)/2 − dz² is −0.47, with z along the axis of Vzz. These counts move charge from anions to cations, so they compare only between sites with like neighbours, and to about 0.03 electron. A positive imbalance makes Vzz more positive, but uneven p orbitals, which aren't counted, often outweigh it.", "Where the asymmetry is near 1, Vzz's sign and axis say little.", "The remaining notes are on the crystal's structure and ground state.", "The crystal's relaxation began in space group P312 with 9 atoms in the primitive cell, and didn't keep that symmetry."]}, "run_times": {"this_property": ["r²SCAN+rVV10 single point with electric field gradients (36 atoms, 128 k-points, spin-polarised): 5.1 min on 16 vCPUs (Intel Xeon).", "r²SCAN+rVV10 single point (36 atoms, 128 k-points, spin-polarised): 10 min on 16 vCPUs (Intel Xeon).", "Together these used 4.1 vCPU-hours."]}}